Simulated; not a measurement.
{"formula": "CeMnSi2", "space_group": "Cmcm", "property": "Bader charges", "method": {"name": "r²SCAN, with Bader's analysis of the density", "program": "our DFT code", "known_error": "In our tests on over 100 crystals, our DFT code's and VASP's mean charges of an element differed by 0.01 e in the median, and by about 0.3 e at most, in perchlorates, where our DFT code's match a calculation with all the electrons."}, "notes": ["Sites are numbered by element in the order of the structure's list, and are given only where an element's atoms differ by 0.05 e or more.", "A Bader charge is not an oxidation state: in a salt it's usually smaller, and in an alloy it also counts how the atoms share the space.", "Our own script averages the atoms' charges, and gives any maximum of the density on a bond between two like atoms of a non-metal or metalloid to those atoms.", "Electrons between the atoms, as in an electride, count as an atom's unless the density has a maximum there.", "The remaining notes are on the crystal's structure and ground state.", "r²SCAN leaves the 4f electron of trivalent Ce at the Fermi level, which can make an insulator a metal. A partly filled 4f shell has several states in r²SCAN, and a calculation can end in one that is up to 0.1 eV per atom above the lowest.", "r²SCAN can give a metal moments that are too large, or that the real one lacks, and can choose the wrong order."], "structure": {"cell": {"a": 4.15, "b": 17.548, "c": 4.099}, "sites": [["Ce", "4c", 0, 0.0989, 0.25], ["Mn", "4c", 0, 0.7503, 0.25], ["Si", "4c", 0, 0.329, 0.25], ["Si", "4c", 0, 0.4668, 0.25]], "relaxed_in": "r²SCAN", "starting_structure": "a measured one from the Crystallography Open Database"}, "values": {"mean_charges_e": {"Ce": 1.41, "Mn": 0.34, "Si": -0.88}, "charges_of_unlike_sites_e": {"Si1": -0.97, "Si2": -0.79}, "mean_basin_volumes_Å3": {"Ce": 20.5, "Mn": 13.9, "Si": 20.1}}, "ground_state": {"method": "r²SCAN", "program": "our DFT code", "energy_above_hull_meV_per_atom": 0, "magnetic_order": "antiferromagnetic"}, "run_times": {"this_property": ["Our DFT code, r²SCAN single point with Bader charges (8 atoms, 576 k-points, spin-polarised): 81 s on 16 vCPUs (AMD EPYC)."]}}